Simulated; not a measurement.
{"formula": "KCu4AsS4", "space_group": "P2_1", "property": "point defect", "of": {"defect": "Cu on K's site"}, "method": {"name": "DD-RSH-CAM supercell at one k-point, with the atoms held where r²SCAN left them after a search in PBEsol, and corrected for its size", "program": "VASP 6.6.1, with our DFT code for the band gap and the permittivities, and pydefect 0.10.1 for the correction"}, "notes": ["Charges from +2 to −2 were calculated, in a supercell of 80 atoms whose images lie 12.1 Å apart. There, at one mean-value k-point, away from Γ, VASP relaxed 16 defect structures with PBEsol, and then, with r²SCAN, the best at each charge that the defect held. A relaxation stops, often at its first step in the second functional, once it is predicted to gain under 4 meV more in the first or 8 meV in the second, and that gain is counted. One that runs out of steps may have up to 50 meV left. The size correction (after Kumagai and Oba) uses a static permittivity of 9.0 to 13.6 by axis.", "Where Cu has a partly filled d or f shell, its levels are less sure, since its structures and spins come from semilocal functionals, and a hybrid too can misplace such a shell.", "The remaining notes are on the crystal's structure and ground state.", "r²SCAN puts Cu's and Ag's filled d levels too high, so such a compound's gap is typically 0.6 to 1.1 eV too narrow, and can close."], "caution": "Some of these results are doubtful; see the notes after them.", "values": {"host_band_gap_eV": 2.79, "stable_charges": [0, -2], "transition_levels": [{"charges": "0/-2", "above_valence_band_eV": 2.23, "below_conduction_band_eV": 0.55}]}, "structure": {"cell": {"a": 6.498, "b": 6.388, "c": 9.571, "beta": 102.97}, "sites": [["K", "2a", 0.1749, 0, 0.1363], ["Cu", "2a", 0.1347, 0.4907, 0.3889], ["Cu", "2a", 0.2065, 0.143, 0.5462], ["Cu", "2a", 0.4242, 0.1156, 0.8739], ["Cu", "2a", 0.48, 0.8543, 0.514], ["As", "2a", 0.3014, 0.6392, 0.7474], ["S", "2a", 0.0375, 0.4421, 0.6017], ["S", "2a", 0.1138, 0.9059, 0.8082], ["S", "2a", 0.3438, 0.4379, 0.9481], ["S", "2a", 0.4391, 0.622, 0.341]], "relaxed_in": "r²SCAN", "starting_structure": "a measured one from the Crystallography Open Database"}, "ground_state": {"method": "r²SCAN", "program": "our DFT code", "energy_above_hull_meV_per_atom": 21, "magnetic_order": "none"}, "notes_on_the_results": {"notes": ["VASP then ran DD-RSH-CAM on three of the defect's structures and on the perfect cell, with the atoms held. Those are the states that were stable in r²SCAN or might become so, with any other spin that lay lowest in PBEsol but that neither of the two could hold, and the hybrid hasn't tested any other charge. The valence-band top is the perfect cell's highest level, moved by r²SCAN's step from its k-point to the true top, and the gap of 2.8 eV is DD-RSH-CAM's by our DFT code. DD-RSH-CAM's share of exact exchange falls from 100% at short range to 13% at long range, which is the inverse of the crystal's electronic permittivity, and is half way between at 0.4 Å. In our tests DD-RSH-CAM gives Cu₂O its measured gap, but makes those of CuCl, CuBr and CuI 0.5 to 0.8 eV too wide.", "As the Fermi level rises through the gap, the defect's charge goes from 0 to −2. (0/−2) lies 2.23 eV above the valence-band top and 0.55 eV below the conduction-band bottom. It takes more than one electron at once (negative U), and there the charge −1 lies 0.43 eV higher. No positive state was found to be stable in the gap.", "Counting from the valence-band top, the study from r²SCAN's energies, in HSE06's gap of 2.2 eV, has (0/−2) at 1.71 eV. That puts (0/−2) 0.54 eV below HSE06's conduction-band bottom.", "At a charge of 0, it has 2 S at 2.13 Å, 1 Cu at 3.54 Å and 1 As at 3.70 Å, where K had 7 S at 3.13 to 3.63 Å, 2 Cu at 3.36 to 3.60 Å and 2 As at 3.45 to 3.63 Å (of which 1 Cu is now 4.63 Å away, 1 As is now 5.42 Å away and 5 S are now 3.86 to 4.78 Å away), and lies 2.2 Å off the site. At a charge of −2, it has 3 S at 2.37 to 2.88 Å, 1 As at 2.38 Å and 2 Cu at 2.67 Å, where K had 7 S at 3.13 to 3.63 Å, 2 Cu at 3.36 to 3.60 Å and 2 As at 3.45 to 3.63 Å (of which 1 Cu is now 4.95 Å away, 1 As is now 3.99 Å away and 5 S are now 3.77 to 4.73 Å away), and lies 2.0 Å off the site, and one Cu atom has moved 0.9 Å towards the defect's site.", "At a charge of −2, DD-RSH-CAM leaves a force of 0.7 eV/Å, net of any in the perfect cell, on an atom, so that state might gain up to some tenths of an eV by relaxing.", "At a charge of 0 and −2 it has moved so far that it is really an interstitial beside a vacancy. An electron that might trap itself beside it wasn't sought. Only the nearest neighbours are listed, so longer bonds may be left out."], "on_the_method": {"known_error": "This sort of defect wasn't checked systematically, but donors' levels deeper than 0.1 eV were 0.4 eV from measured ones on average, and anion vacancies' 0.2 eV."}}, "run_times": {"this_property": ["Our DFT code, r²SCAN DFPT permittivity and Born charges with their ground state (20 atoms, 60 k-points, further k-points of its own for the field's response): 54 s on 16 vCPUs (AMD EPYC).", "Our DFT code, RPA@r²SCAN dielectric matrix at one q-point with its ground state (20 atoms, 2 k-points, 1,615 empty bands, 150 eV screening cutoff): 69 s on 16 vCPUs (Intel Xeon).", "Our DFT code, DD-RSH-CAM single point (20 atoms, 48 k-points): 5.0 min on 32 vCPUs (Intel Xeon).", "Our DFT code, DD-RSH-CAM's screened stand-in single point with band energies (20 atoms, 48 k-points, bands at 4 k-points): 4.5 min on 32 vCPUs (AMD EPYC).", "Our DFT code, r²SCAN single point (20 atoms, 24 k-points): 24 s on 4 vCPUs (AMD EPYC).", "Our DFT code, HSE06 single point with band energies (20 atoms, 48 k-points, bands at 4 k-points): 4.7 min on 32 vCPUs (AMD EPYC).", "Our DFT code, r²SCAN single point with band energies (20 atoms, 48 k-points, bands at 4 k-points): 16 s on 4 vCPUs (AMD EPYC).", "Our DFT code, r²SCAN DFPT Γ-point phonons, permittivity and Born charges with their ground state (20 atoms, 60 k-points, further k-points of its own for the field's response): 3.3 min on 16 vCPUs (AMD EPYC).", "pydefect, finite-size charge corrections, 18 runs: 2 to 4 s each on 4 vCPUs, summing to 45 s.", "Its runs, timed or not, include those on the perfect crystal, and the semilocal search for the defect's structures."]}}